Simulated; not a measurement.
{"step": "H in the O vacancy → the vacancy + H on a nearby anion, in a cell of charge +1", "site": "a vacancy of O", "place": "0.1 Å into the amorphous SiO₂ from interface 2, the first interface of SiO₂ with Hf₀.₅Zr₀.₅O₂", "stack": "Hf₀.₅Zr₀.₅O₂/SiO₂ on Si(001)", "series": ["the reactions of one O vacancy (at O259, a vacancy of O) in a stack of Hf₀.₅Zr₀.₅O₂/SiO₂ on Si(001), by the reagent", "the step H in the O vacancy → the vacancy + H on a nearby anion, in a cell of charge +1, at the O vacancy of amorphous SiO₂ in a stack of Hf₀.₅Zr₀.₅O₂/SiO₂ on Si(001), by its depth at interface 2, the first interface of SiO₂ with Hf₀.₅Zr₀.₅O₂"], "model": "The clean cell has 289 atoms and is 10.9 × 10.9 Å in the plane. It repeats 16 Å of Si, 6 Å of amorphous SiO₂, 10 Å of amorphous Hf₀.₅Zr₀.₅O₂ and 6 Å of amorphous SiO₂, with no vacuum. The cell is a periodic stack of 16 Å of Si(001), at its own r²SCAN lattice in the plane, and 10 Å of amorphous Hf₀.₅Zr₀.₅O₂, of about 7.5 g/cm³, with 6 Å of amorphous SiO₂ between them on each side. The channel's two faces have 24 Si–O and 4 Si–H bonds, and 2 Si–Si between their own atoms. The film has just enough oxygen to close every shell. The learned potentials NEP89 and PET-MAD melted the film and cooled it over about 160 ps, with restraints that kept the faces' chosen bonds, the layers and a small dipole, and kept it from crystallising. It was chosen from several such quenches for a clean gap and a weak field in the channel, in r²SCAN, as HfO₂/SiO₂ on Si(001), whose elements were then changed. r²SCAN made and undid 12 defects in it, to let it settle, and relaxed its atoms and its period. A real interface has many local structures, and this is only one model.", "method": "Plane-wave PAW DFT in our DFT code, with waves that fade out about a cutoff of 510 eV and end at 561, the one k-point (¼, ¼, ¼) and 0.01 eV of Gaussian smearing. A model of springs sketched routes for this step, with its possible partners and the sides from which they meet. A learned potential followed those, and proposed 4 routes. The meta-GGA r²SCAN took a single point at each one's top, and relaxed the ends of the lowest 2, with all atoms free in a fixed lattice. It ran a climbing-image nudged elastic band of five inner images on 2 of them, and the one with about the lowest top is given, with a preference for the named bonds and for low ends. The screened hybrid HSE06 then relaxed that route's ends and band again. The values in the double range-separated hybrid HISS are single points on HSE06's structures. A charge's periodic images are removed by this study's own solution of Komsa and Pasquarello's model for layered dielectrics. A band edge is the bulk's in the same functional, lined up by the potential in its layer. Every functional's start, top and end were solved with a search for lower electronic states. This is one step at one site of one model, and another mechanism can be lower. The energies have no vibrations, tunnelling or temperature.", "known_errors": "Against 10 measured activation energies of H₂'s reaction with dangling bonds and of the H's loss, with zero-point terms, HSE06 was 0.35 eV off on average (16% of their size). That missed our marks, but beat predicting no change between like cases. The others' mean misses were: HISS 0.36 eV (17%), r²SCAN 0.39 eV (18%). At the Si and Ge of a channel, its barriers counted from H₂ in the gas were on average 0.33 eV too low (21%), and its energies to free an H atom 0.48 eV too high (18%). Some of the measured barriers count from H₂ dissolved in the oxide, which could move that first error by 0.1 eV (6%) either way. Those are all in Si, SiGe, SiC or SiO₂, and no other material's, passivant's or step's energy was checked. In 162 cases drawn at random, a wider search from another seed found a top over 0.1 eV lower in r²SCAN for 11, by up to 1.05 eV (65% of its barrier). In 124 cases, VASP's r²SCAN barrier on the same structures differed by 0.01 eV on average (0.9%).", "notes": ["In r²SCAN another route's end, with the products placed otherwise, lies 0.44 eV under this one's, so the barrier from there is that much higher."], "conventions": "The reaction energy is the end's less the start's. Each is this route's own local minimum, with the reactants or the products side by side, and their lowest form can lie well under it. Atoms keep their numbers in the clean stack, but for added ones and the site's own H, which follow those, and z runs across the layers. Each near atom is given in one periodic image, so a bond may cross the cell's edge. An IAO charge is an atom's charge in our DFT code's intrinsic atomic orbitals. This thin cell's gap is wider than the bulk's, so it can hold a carrier on atoms that it would leave in a thick layer.", "bonds_in_HSE06": {"broken": ["Si189–H290", "Zr260–H290"], "formed": ["O195–H290"]}, "barrier_eV": {"HSE06": 2.15, "HISS": 2.36, "r²SCAN": 2.16}, "reverse_barrier_eV": {"HSE06": 0.16, "HISS": 0.19, "r²SCAN": 0.09}, "reaction_energy_eV": {"HSE06": 1.99, "HISS": 2.17, "r²SCAN": 2.07}, "agreement_of_the_functionals": {"spread_of_the_barrier": "0.21 eV, or 10% of HSE06's barrier", "all_give_the_reaction_energy_one_sign": true}, "paths": {"HSE06": {"distance_along_it_angstrom": [0.0, 0.6, 1.11, 1.73, 2.28, 2.61, 3.02], "uncorrected_energy_eV": [0.0, 0.03, 0.18, 1.04, 2.19, 2.06, 2.04], "lengths_angstrom": {"Si189–H290": [1.52, 1.52, 1.53, 1.64, 1.97, 2.21, 2.31], "O195–H290": [2.94, 2.79, 2.5, 1.88, 1.22, 1.02, 1.01], "Hf253–H290": [3.41, 3.33, 3.09, 2.71, 2.51, 2.51, 2.53], "Zr260–H290": [2.32, 2.27, 2.24, 2.35, 2.49, 2.62, 2.68]}}, "r²SCAN": {"distance_along_it_angstrom": [0.0, 0.45, 0.92, 1.37, 1.82, 2.29, 2.81], "uncorrected_energy_eV": [0.0, 0.02, 0.11, 0.41, 1.32, 2.19, 2.11], "lengths_angstrom": {"Si189–H290": [1.52, 1.52, 1.52, 1.55, 1.7, 2.0, 2.27], "O195–H290": [2.92, 2.83, 2.61, 2.25, 1.76, 1.2, 1.02], "Hf253–H290": [3.41, 3.38, 3.2, 2.93, 2.67, 2.51, 2.52], "Zr260–H290": [2.3, 2.27, 2.23, 2.27, 2.36, 2.5, 2.65]}}}, "hydrogen's_vibrations_in_r²SCAN": {"moving_atoms_with_all_others_held": ["H290"], "harmonic_modes_per_cm": {"start": [837, 850, 2012], "top": ["947i", 1119, 1314], "end": [952, 1084, 2538]}, "zero_point_energy_to_add_eV": {"barrier": {"H": -0.078, "D": -0.056}, "reverse_barrier": {"H": -0.133, "D": -0.094}, "reaction_energy": {"H": 0.054, "D": 0.038}}}, "rates": {"about": "Estimates as (kT/h) exp(−barrier/kT), with any zero-point term above, and with no entropy or tunnelling. They are for atoms that already lie as at that end, so the supply of a reactant isn't in them. A barrier under 0.15 eV has none, nor has a path with no top between its ends, or an end that is held or that lies over a dip. The isotope ratio is from the harmonic partition functions of the modes above. An error of 0.1 eV is a factor of 18 at 125 °C, and of 6 at 400 °C.", "forward at 125 °C": {"log10_per_second": {"HSE06": -13.3, "HISS": -16.0, "r²SCAN": -13.4}, "spread_in_decades": 2.7, "rate_over_that_with_D_for_every_moving_H": 2.1}, "forward at 400 °C": {"log10_per_second": {"HSE06": -2.4, "HISS": -3.9, "r²SCAN": -2.4}, "spread_in_decades": 1.5, "rate_over_that_with_D_for_every_moving_H": 1.7}}, "electrons_in_HSE06": {"gap of Si, eV": 1.13, "start": {"iao_charges": {"H290": -0.28, "Si189": 1.62, "Zr260": 1.66, "Hf253": 1.55, "O195": -0.83}, "localised orbitals over the valence edge of Si": [{"eV": 2.3, "spin": "both", "filling": 0.0, "largest_shares": {"Zr260": 0.28, "Zr230": 0.09, "H290": 0.04}}]}, "top": {"iao_charges": {"H290": 0.14, "Si189": 1.23, "Zr260": 1.57, "Hf253": 1.56, "O195": -0.83}, "localised orbitals over the valence edge of Si": [{"eV": -1.69, "spin": "both", "filling": 1.0, "largest_shares": {"H290": 0.23, "Si189": 0.22, "O195": 0.13, "Zr260": 0.07}}]}, "end": {"iao_charges": {"H290": 0.31, "Si189": 1.09, "Zr260": 1.52, "Hf253": 1.55, "O195": -0.79}, "localised orbitals over the valence edge of Si": [{"eV": -1.38, "spin": "both", "filling": 1.0, "largest_shares": {"Si189": 0.33, "H290": 0.15, "Zr260": 0.12, "O121": 0.08}}, {"eV": 2.34, "spin": "both", "filling": 0.0, "largest_shares": {"Zr260": 0.12, "Hf253": 0.07, "Zr144": 0.05, "H290": 0.03}}]}}, "ends_in_HSE06": {"start": [{"atom": "H290", "bonds_angstrom": {"Si189": 1.52, "Zr260": 2.323}, "bond_angles_degrees": [158.5]}, {"atom": "Si189", "bonds_angstrom": {"H290": 1.52, "O156": 1.59, "O262": 1.609, "O121": 1.613}, "bond_angles_degrees": [102.8, 105.6, 108.9, 109.1, 114.3, 115.4]}, {"atom": "Zr260", "bonds_angstrom": {"O221": 1.895, "O190": 2.015, "O183": 2.056, "O249": 2.076, "O158": 2.313, "H290": 2.323}}, {"atom": "Hf253", "bonds_angstrom": {"O197": 1.981, "O195": 2.058, "O231": 2.067, "O179": 2.073, "O121": 2.092, "O244": 2.515}}, {"atom": "O195", "bonds_angstrom": {"Hf253": 2.058, "Zr144": 2.151, "Hf182": 2.328}, "bond_angles_degrees": [95.8, 122.1, 129.8]}], "end": [{"atom": "H290", "bonds_angstrom": {"O195": 1.005}}, {"atom": "Si189", "bonds_angstrom": {"O156": 1.625, "O262": 1.649, "O121": 1.676}, "bond_angles_degrees": [103.0, 104.3, 108.3]}, {"atom": "Zr260", "bonds_angstrom": {"O221": 1.883, "O190": 2.033, "O183": 2.074, "O249": 2.197, "O158": 2.396}}, {"atom": "Hf253", "bonds_angstrom": {"O197": 1.953, "O231": 2.008, "O121": 2.055, "O179": 2.069, "O195": 2.232, "O244": 2.494}}, {"atom": "O195", "bonds_angstrom": {"H290": 1.005, "Hf253": 2.232, "Zr144": 2.338, "Hf182": 2.351}, "bond_angles_degrees": [93.5, 95.0, 100.8, 117.1, 118.7, 132.7]}]}, "near_atoms_in_HSE06_angstrom": {"start": {"H290": [0.57, 0.16, -1.4], "O195": [-0.56, -0.11, 1.3], "Si189": [1.07, -1.26, -1.58], "O121": [1.44, -1.7, -0.07], "Zr260": [0.59, 2.41, -0.81], "Hf253": [1.34, -0.74, 1.79], "O164": [-2.0, -1.03, -1.03], "O262": [-0.07, -2.14, -2.29], "Hf182": [-2.48, -1.35, 0.87], "O158": [-0.24, 2.76, 1.32], "O190": [-1.3, 2.38, -1.49], "Zr144": [-1.55, 1.46, 2.39], "O183": [2.14, 2.47, 0.54], "Si138": [-1.64, -1.71, -2.45], "O156": [2.33, -1.16, -2.55], "O231": [3.27, -0.42, 1.14], "O179": [1.97, 0.95, 2.8], "O263": [-2.43, -0.49, 2.83], "O221": [1.61, 2.44, -2.41], "O197": [1.64, -2.64, 2.26], "Hf285": [3.63, 1.59, 1.61], "O244": [0.81, -0.83, 4.25], "O237": [0.1, 1.26, -4.15], "Hf268": [1.42, -2.83, 4.3], "O149": [3.24, -1.46, 4.27]}, "top, those over 0.1 Å from the start": {"H290": [0.0, 0.0, 0.0], "O195": [-0.48, -0.17, 1.11], "Si189": [1.05, -1.0, -1.34], "O121": [1.58, -1.78, 0.01], "Zr260": [0.63, 2.27, -0.81], "Hf253": [1.45, -0.82, 1.87], "O164": [-2.15, -0.94, -1.09], "O262": [-0.05, -1.97, -2.08], "O156": [2.26, -0.86, -2.41], "O263": [-2.36, -0.47, 2.72], "O197": [1.73, -2.72, 2.3]}, "end, those over 0.1 Å from the start": {"H290": [-0.28, -0.01, 0.23], "O195": [-0.54, -0.2, 1.18], "Si189": [1.11, -0.88, -1.39], "O121": [1.57, -1.73, -0.02], "Zr260": [0.67, 2.25, -0.85], "Hf253": [1.5, -0.83, 1.83], "O164": [-2.07, -0.95, -1.01], "O262": [0.02, -1.87, -2.13], "O158": [-0.22, 2.67, 1.33], "Si138": [-1.56, -1.64, -2.39], "O156": [2.36, -0.88, -2.43], "O231": [3.37, -0.44, 1.21], "O197": [1.73, -2.71, 2.29]}}, "other_routes_in_r²SCAN": ["Its top lies 0.08 eV over the given one's."], "run_times": ["r²SCAN relaxation in our DFT code (289 atoms): 153 s on 16 vCPUs (AMD EPYC).", "r²SCAN single point with a search for lower states in our DFT code (289 atoms): 189 s on 32 vCPUs (AMD EPYC).", "sketches of the reaction's routes from a model of springs: 5 s on 2 vCPUs (AMD EPYC).", "searches for saddles and their ends with a learned potential, and not DFT (289 atoms): 88 s on one shared H100.", "r²SCAN single point in our DFT code, 4 runs (289 atoms): 80 to 156 s each on 16 vCPUs (AMD EPYC, AMD EPYC 9755, Intel Xeon, Intel Xeon 6975P-C).", "r²SCAN relaxation of a reaction's end in our DFT code, 4 runs (289 atoms): 180 to 801 s each on 16 vCPUs (AMD EPYC, Intel Xeon).", "r²SCAN elastic band in our DFT code, 2 runs (289 atoms): 864 to 1,165 s each on 32 vCPUs (AMD EPYC, Intel Xeon).", "r²SCAN single point with a search for lower states in our DFT code, 3 runs (289 atoms): 19 to 20 s each on one H100.", "HSE06 relaxation in our DFT code (289 atoms): 484 s on 32 vCPUs (AMD EPYC).", "HSE06 single point with a search for lower states in our DFT code (289 atoms): 1,316 s on 32 vCPUs (AMD EPYC).", "HSE06 relaxation of a reaction's end in our DFT code, 2 runs (289 atoms): 27 s each on one H100.", "HSE06 elastic band in our DFT code (289 atoms): 145 s on one H100.", "HSE06 single point with a search for lower states in our DFT code, 3 runs (289 atoms): 71 to 77 s each on one H100.", "HISS single point with a search for lower states in our DFT code, 3 runs (289 atoms): 97 to 102 s each on one H100.", "HISS single point with a search for lower states in our DFT code (289 atoms): 1,552 s on 32 vCPUs (AMD EPYC).", "r²SCAN displacements of hydrogen in our DFT code, 3 runs (289 atoms): 416 to 901 s each on 16 vCPUs (Intel Xeon, Intel Xeon 6975P-C)."]}